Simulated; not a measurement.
{"reaction": "[AlF(H₂O)₅]²⁺ + F⁻ ⇌ [AlF₂(H₂O)₄]⁺ + H₂O", "what": "Binding of F⁻, to give Al(III) with 2 × fluoride, at a net charge of +1", "ligand": {"name": "fluoride", "as_a_neutral_molecule": "HF", "SMILES_without_its_movable_protons,_and_with_its_donors_numbered": "[F-:1]"}, "about": "An equilibrium in water at 25 °C and infinite dilution, of the sort that decides what wet etches, cleans and polishes dissolve and keep in solution. A complex here has one central atom, and is given in its lowest form found, with whatever number of bound waters that has. Ions and ligands are crossed to fill series, so many of these species would really precipitate, polymerise or react further, or form too slowly to be seen, and none of that is considered.", "series": ["Binding of F⁻, to give M(III) with 2 × fluoride, at a net charge of +1", "Binding of L, with a charge of −1, to give Al(III) with 2 × L, at a net charge of +1", "Binding of F⁻, to give Al(III) with n × fluoride, at a net charge of +3 − n"], "method": {"solvent": "There are two models of the water, both inside a continuum. The fuller one gives each solute 12 explicit outer waters, beyond any that are bound to its centre. The other has no outer waters. The continuum has no hydrogen bonds, and hydrates small or highly charged ions too weakly, so without outer waters a reaction that neutralises charge is often too favourable by many powers of ten.", "structures": "The learned potential OrbMol-v2, with a cheap continuum and corrections from DFT, searched the number of bound waters, the donors, the protons' places, the shape and the conformation. The lowest forms were then relaxed in B3LYP-D4 by PySCF, in C-PCM water with SMD's radii, with def2-SVP on H to F, def2-TZVP on heavier atoms (less the main groups' f functions), and diffuse functions on N, chalcogens and halogens. They were ranked by their free energy in ωB97M-V, the main method, less 8 kJ/mol for each bound water, which is our estimate of its gain from outer waters. The lowest was given outer waters, as were any close second and any likely form with one or two more bound waters, which may last only among outer ones. The lowest of those was then taken, by that method and the potential's vibrations, or by DFT's own where those were in doubt. It's used in every method. The model with no outer waters uses the form from which that cluster was begun, which needn't be its own lowest. Except under its clusters, a species is described below as it is with no outer waters.", "outer_waters": "The learned potential searched about 250 arrangements of the outer waters on that form, and B3LYP-D4 relaxed the whole of the likeliest cluster in which the solute keeps its protons and ligands. Its vibrations are from one-sided differences of DFT's forces, less the potential's estimate of their anharmonic error. A solute X has the chemical potential of X(H₂O)₁₂, less that of (H₂O)₁₂ at a twelfth of the liquid's concentration. One minimum so stands for the liquid's many arrangements. Bound waters may come off as it relaxes, which leaves more than 12 outer ones, and those further ones are subtracted at water's own chemical potential. The solute's conformation isn't searched again among the waters, so it may keep an inner hydrogen bond that they would really open. A free ligand, or an ion with only water's ligands, usually has the mean of two or three independent searches. Any CCSD(T) value with outer waters is ωB97M-V's, plus what CCSD(T) changes in the reaction without them, in which each proton is for this counted as H₃O⁺ less H₂O. There is none if a species has another form among the waters.", "free_energies": "All methods share the terms for nuclear motion: a rigid rotor with B3LYP-D4's unscaled harmonic vibrations, from differences of its forces, with Grimme's free-rotor entropy for modes under about 100 cm⁻¹. Small imaginary wavenumbers, which waters' nearly free turns often give, count as real. The terms include the spin's multiplicity and the symmetry number, which for a complex and its clusters is that of its donors on the nearest ideal polyhedron, halved if it's chiral and its ligand isn't. A linear complex has the whole molecule's, if that is larger. Other forms, conformers and orbital degeneracy aren't counted. Solutes are at 1 mol/L, and water is the pure liquid.", "energies": "Final energies are single points by PySCF, in the def2-TZVPD basis with density fitting, in SMD's continuum of water at 25 °C, with SMD18's radii for Br and I and at least 2 Å for each metal. Elements past Kr have def2's scalar-relativistic core potentials, and there is no other relativity, no spin–orbit coupling and no counterpoise correction. The second continuum is C-PCM, with 1.2 times the van der Waals radii (1.32 Å for H, and at least 2.4 Å for metals) and no surface tensions. The values in a vacuum are on the same structures. There most ions with two or more negative charges don't bind their last electrons, which only the basis holds in. CCSD(T) is a composite estimate of its basis limit in a vacuum, with ωB97M-V's solvation energy added: Hartree–Fock in quadruple zeta, MP2's correlation extrapolated from triple and quadruple zeta (both by PySCF), and Psi4's DLPNO-CCSD(T) less its local MP2 in triple zeta, with its normal cut-offs, but for a tight one on pairs and looser ones on triples. The bases are jun-cc-pV(n+d)Z for H, B to F and Al to Cl, cc-pwCVnZ for the d block, and aug-cc-pwCVnZ less its highest diffuse shell for the heavier p block, with core potentials from Cu on. The d block's outer cores and the heavier p block's d shells are correlated, and other cores are frozen. On 14 small reactions of ours, the local approximation was 0.014 eV (0.6% of their mean size) from canonical CCSD(T) on average, and at most 0.04 eV (3%), and bound every complex a little too weakly.", "water": "With outer waters, a water molecule's chemical potential is the step from (H₂O)₁₂ to (H₂O)₁₃, by the means of about 16 searches of each. Without them, it's that of one molecule in the continuum, at 55.34 mol/L.", "properties": "Charges, spins and Wiberg's bond orders are of ωB97M-V's orbitals in SMD, in intrinsic atomic orbitals that are built on the free atoms' Hartree–Fock orbitals. The frontier levels are that calculation's too, where the lowest empty one is often a diffuse state, and the dipole is about the centre of mass.", "tests": "Of 464 species that were searched again with twice the starts, 13 came out over 14 kJ/mol lower with outer waters, which is 2.5 powers of ten in a constant, and 13 as much higher. The largest fall was 25 kJ/mol. Of 925 searches of outer waters on ions that had several, 1 ended over 25 kJ/mol above their middle one, or the lower of two. Such a stray is left out, but wouldn't be noticed in a complex with a ligand, which nearly always has only one. In 189 reactions with no outer waters, ωB97M-V/def2-QZVPPD was 2.9 kJ/mol from the main method on average (4.2% of their free energies' mean size). In 189 reactions with no outer waters, ωB97M-V by Psi4 was 0.9 kJ/mol from the main method on average (1.3% of their free energies' mean size).", "runs": "The runs below include those on rival forms, whose warnings needn't apply to the forms that are used."}, "results": [{"model": "with 12 outer waters", "equation": "[AlF(H₂O)₅]²⁺ + F⁻ ⇌ [AlF₂(H₂O)₄]⁺ + H₂O", "known_error": "Against 553 binding constants that were measured, or follow from measured constants, ωB97M-V's values with 12 outer waters were 2.5 powers of ten off on average (50% of their mean size), with a mean error of +1.8. The other methods' average misses were: PBE0-D3(BJ) 3.3, r²SCAN-D4 2.9, CCSD(T) 2.5 (on 131). Between like-charged cases that differ only in the ion or the ligand, the 2741 changes were off by 67% of their measured mean size, and 92% of the 1754 of a power of ten or more had the right sign. Within one oxidation state, the 2708 changes were off by 67% of their measured mean size, and 92% of the 1736 of a power of ten or more had the right sign. The check of ωB97M-V, whose marks were 2 powers of ten, 50% and 85%, was missed. For the 270 with a ligand that we class, like this one, as binding by one donor, the mean error was +0.3, with a standard deviation of 1.9. For the 137 with this case's charges, the mean error was +1.3, with a standard deviation of 2.0. For the 10 with this ion, the mean error was +3.8, with a standard deviation of 4.7. For the 44 with this ligand, the mean error was +0.1, with a standard deviation of 1.5.", "scatter": "Independent searches of one solute's outer waters scatter by about 6 kJ/mol, which here is a standard deviation of about 1.5 in the value.", "log₁₀ K of binding": {"ωB97M-V": 5.2, "PBE0-D3(BJ)": 5.2, "r²SCAN-D4": 4.6, "CCSD(T)": 7.0}, "agreement": "The 4 methods agree in sign, and span 2.4, or 46% of ωB97M-V's value. They share the structures and the model of the water, whose errors aren't in that spread."}, {"model": "with no outer waters", "equation": "[AlF(H₂O)₅]²⁺ + F⁻ ⇌ [AlF₂(H₂O)₄]⁺ + H₂O", "known_error": "Against 553 binding constants that were measured, or follow from measured constants, ωB97M-V's values with no outer waters were 9.3 powers of ten off on average (185% of their mean size), with a mean error of +9.3. The other methods' average misses were: PBE0-D3(BJ) 10.0, r²SCAN-D4 10.1, LC-ωPBE-D3(BJ) 10.4, CCSD(T) 9.1 (on 188). Between like-charged cases that differ only in the ion or the ligand, the 2741 changes were off by 121% of their measured mean size, and 93% of the 1754 of a power of ten or more had the right sign. Within one oxidation state, the 2708 changes were off by 120% of their measured mean size, and 93% of the 1736 of a power of ten or more had the right sign. The check of ωB97M-V, whose marks were 2 powers of ten, 50% and 85%, was missed. For the 270 with a ligand that we class, like this one, as binding by one donor, the mean error was +6.9, with a standard deviation of 5.1. For the 137 with this case's charges, the mean error was +7.7, with a standard deviation of 4.2. For the 10 with this ion, the mean error was +20.4, with a standard deviation of 11.9. For the 44 with this ligand, the mean error was +14.4, with a standard deviation of 3.7.", "log₁₀ K of binding": {"ωB97M-V": 23.8, "PBE0-D3(BJ)": 23.7, "r²SCAN-D4": 24.8, "LC-ωPBE-D3(BJ)": 22.7, "CCSD(T)": 25.6}, "agreement": "The 5 methods agree in sign, and span 2.9, or 12% of ωB97M-V's value. They share the structures and the model of the water, whose errors aren't in that spread.", "in_another_continuum": {"ωB97M-V in C-PCM": 29.0}}], "free_energy's_parts_kJ_per_mol": {"ωB97M-V energy in a vacuum": -1161.0, "ωB97M-V SMD solvation": 1027.1, "B3LYP-D4 nuclear motion, with spin and symmetry": -1.7, "total with no outer waters": -135.7, "ωB97M-V change to the model with outer waters": 106.1, "total with 12 outer waters": -29.6}, "species": [{"species": "[AlF(H₂O)₅]²⁺", "spin": "singlet", "coordination_number": 6, "shape": "octahedral", "opposite_each_other": ["F and H₂O", "H₂O and H₂O", "H₂O and H₂O"], "bonds_to_the_centre": [{"donor": "F", "B3LYP-D4_lengths_Å": [1.724], "ωB97M-V_bond_orders": [0.51]}, {"donor": "H₂O", "B3LYP-D4_lengths_Å": [1.917, 1.917, 1.934, 1.94, 1.944], "ωB97M-V_bond_orders": [0.36, 0.36, 0.35, 0.35, 0.35]}], "ωB97M-V_charges_e": {"Al": 1.58, "F": -0.68, "H₂O, on average": 0.22}, "most_positive_proton": {"on": "O", "ωB97M-V_charge_e": 0.457, "B3LYP-D4_bond_length_Å": 0.972}, "ωB97M-V_levels_eV": {"highest filled": -12.737, "lowest empty": 0.251}, "ωB97M-V_dipole_D": 12.92, "ωB97M-V_SMD_solvation_energy_kJ_per_mol": -1036.5, "CCSD_T1_diagnostic": 0.0093, "B3LYP-D4_zero_point_energy_kJ_per_mol": 338.4, "symmetry_number": 4, "searched": {"relaxations by the learned potential": 264, "constitutions ranked by DFT": 9, "forms that DFT began to relax": 4}, "its_clusters_with_outer_waters": [{"hydrogen_bonds_given_to_the_outer_waters": 9, "hydrogen_bonds_taken_from_them": 2, "ωB97M-V_charge_on_them_e": 0.71, "B3LYP-D4_bonds_to_the_centre_Å": {"F": [1.791], "H₂O": [1.9, 1.909, 1.919, 1.93, 1.941]}, "ωB97M-V_chemical_potential_less_that_with_no_outer_waters_kJ_per_mol": -69.3}]}, {"species": "F⁻", "spin": "singlet", "ωB97M-V_most_negative_donor's_charge_e": -1.0, "ωB97M-V_levels_eV": {"highest filled": -10.196, "lowest empty": 3.901}, "ωB97M-V_dipole_D": 0.0, "ωB97M-V_SMD_solvation_energy_kJ_per_mol": -358.7, "CCSD_T1_diagnostic": 0.0207, "B3LYP-D4_zero_point_energy_kJ_per_mol": 0.0, "symmetry_number": 1, "its_clusters_with_outer_waters": [{"hydrogen_bonds_given_to_the_outer_waters": 0, "hydrogen_bonds_taken_from_them": 5, "ωB97M-V_charge_on_them_e": -0.36, "ωB97M-V_chemical_potential_less_that_with_no_outer_waters_kJ_per_mol": -73.5}, {"hydrogen_bonds_given_to_the_outer_waters": 0, "hydrogen_bonds_taken_from_them": 4, "ωB97M-V_charge_on_them_e": -0.35, "ωB97M-V_chemical_potential_less_that_with_no_outer_waters_kJ_per_mol": -68.4}, {"hydrogen_bonds_given_to_the_outer_waters": 0, "hydrogen_bonds_taken_from_them": 4, "ωB97M-V_charge_on_them_e": -0.33, "ωB97M-V_chemical_potential_less_that_with_no_outer_waters_kJ_per_mol": -70.5}]}, {"species": "[AlF₂(H₂O)₄]⁺", "spin": "singlet", "coordination_number": 6, "shape": "octahedral", "opposite_each_other": ["F and F", "H₂O and H₂O", "H₂O and H₂O"], "bonds_to_the_centre": [{"donor": "F", "B3LYP-D4_lengths_Å": [1.733, 1.733], "ωB97M-V_bond_orders": [0.48, 0.48]}, {"donor": "H₂O", "B3LYP-D4_lengths_Å": [1.964, 1.965, 1.965, 1.969], "ωB97M-V_bond_orders": [0.33, 0.33, 0.33, 0.33]}], "ωB97M-V_charges_e": {"Al": 1.57, "F, on average": -0.7, "H₂O, on average": 0.21}, "most_positive_proton": {"on": "O", "ωB97M-V_charge_e": 0.448, "B3LYP-D4_bond_length_Å": 0.972}, "ωB97M-V_levels_eV": {"highest filled": -12.44, "lowest empty": 0.395}, "ωB97M-V_dipole_D": 2.98, "ωB97M-V_SMD_solvation_energy_kJ_per_mol": -337.4, "CCSD_T1_diagnostic": 0.0099, "B3LYP-D4_zero_point_energy_kJ_per_mol": 277.0, "symmetry_number": 8, "searched": {"relaxations by the learned potential": 264, "constitutions ranked by DFT": 10, "forms that DFT began to relax": 6}, "B3LYP-D4_harmonic_wavenumbers_cm⁻¹": "130 141 148 153 160 167 176 222 227 232 238 278 290 296 360 376 395 401 416 460 478 532 653 662 669 676 793 1583 1584 1584 1586 3742 3744 3747 3749 3813 3815 3817 3818", "B3LYP-D4_atoms_Å": "Al 0.000 0.000 0.000; F 1.628 0.510 -0.304; F -1.624 -0.515 0.314; O -0.366 1.707 0.902; O -0.576 0.787 -1.710; O 0.573 -0.783 1.708; O 0.375 -1.721 -0.871; H -1.285 2.018 0.950; H 0.179 2.478 0.669; H -1.384 0.446 -2.129; H 0.081 0.901 -2.417; H 1.384 -0.444 2.123; H -0.084 -0.888 2.416; H -0.366 -2.234 -1.234; H 1.100 -1.775 -1.517", "its_clusters_with_outer_waters": [{"hydrogen_bonds_given_to_the_outer_waters": 7, "hydrogen_bonds_taken_from_them": 4, "ωB97M-V_charge_on_them_e": 0.43, "B3LYP-D4_bonds_to_the_centre_Å": {"F": [1.786, 1.796], "H₂O": [1.908, 1.914, 1.935, 1.975]}, "ωB97M-V_chemical_potential_less_that_with_no_outer_waters_kJ_per_mol": -43.0}], "the_first_cluster's_B3LYP-D4_atoms_Å": "Al 0.000 0.000 0.000; F 1.595 0.481 -0.644; F -1.551 -0.587 0.690; O -0.301 1.805 0.627; O -0.854 0.491 -1.634; O 0.855 -0.542 1.625; O 0.284 -1.809 -0.740; H -1.215 1.952 0.969; H 0.314 2.173 1.324; H -1.597 -0.021 -2.058; H -0.803 1.411 -2.023; H 1.694 -0.089 1.928; H 0.301 -0.668 2.443; H -0.541 -2.354 -0.828; H 0.749 -1.859 -1.590; O -2.765 1.566 1.756; H -3.618 1.869 1.411; H -2.629 0.657 1.412; O 3.038 0.714 2.479; H 3.646 0.619 1.709; H 3.439 0.242 3.254; O -2.227 -2.771 -0.685; H -2.287 -2.110 0.037; H -2.562 -3.609 -0.331; O -0.445 -0.720 3.949; H -1.252 -1.255 4.002; H -0.737 0.230 4.045; O -1.084 1.892 4.004; H -1.749 1.898 3.284; H -0.270 2.252 3.589; O 4.217 0.328 0.038; H 3.299 0.362 -0.309; H 4.670 1.079 -0.374; O 1.982 2.993 -1.603; H 1.886 2.101 -1.201; H 2.078 3.595 -0.850; O -2.753 -1.014 -2.748; H -2.747 -1.750 -2.096; H -3.648 -0.641 -2.706; O 1.232 2.694 2.600; H 1.997 2.062 2.619; H 1.608 3.586 2.566; O -0.543 2.917 -2.664; H -1.115 3.582 -2.252; H 0.361 3.086 -2.298; O 3.930 -0.572 4.693; H 3.084 -0.899 5.091; H 4.441 -1.370 4.489; O 1.533 -1.318 5.776; H 1.466 -2.264 5.978; H 0.800 -1.140 5.138"}], "run_times": ["a search by a learned potential (OrbMol-v2, with a cheap continuum), with single points by B3LYP-D4 in C-PCM water in PySCF, 3 runs (3 to 20 atoms): 18 to 296 s each on 8 vCPUs (AMD EPYC).", "relaxation of the likeliest forms by B3LYP-D4 in C-PCM water, in PySCF, 2 runs (15 to 17 atoms): 220 to 284 s each on 8 vCPUs (AMD EPYC, Intel Xeon).", "a search by a learned potential (OrbMol-v2, with a cheap continuum), with single points and forces by B3LYP-D4 in C-PCM water in PySCF, 2 runs (15 to 17 atoms): 130 to 151 s each on 8 vCPUs (AMD EPYC, Intel Xeon).", "relaxation of the likeliest forms by B3LYP-D4 in C-PCM water, in PySCF (3 atoms): 17 s on 4 vCPUs (AMD EPYC).", "vibrations by B3LYP-D4 in C-PCM water, in PySCF (3 atoms): 5 s on 4 vCPUs (AMD EPYC).", "def2-TZVPD single points in PySCF, in four functionals in SMD water, and in ωB97M-V also in C-PCM and a vacuum, 5 runs (1 to 17 atoms): 8 to 288 s each on 4 vCPUs (AMD EPYC).", "vibrations by B3LYP-D4 in C-PCM water, in PySCF, 2 runs (15 to 17 atoms): 155 to 191 s each on 16 vCPUs (AMD EPYC).", "a search of outer waters by a learned potential (OrbMol-v2, with a cheap continuum), 5 runs (37 to 53 atoms): 409 to 756 s each on 32 vCPUs (AMD EPYC, Intel Xeon).", "relaxation with outer waters by B3LYP-D4 in C-PCM water, in PySCF, 5 runs (37 to 53 atoms): 219 to 780 s each on 16 vCPUs (AMD EPYC).", "vibrations with outer waters by B3LYP-D4 in C-PCM water, in PySCF, 7 runs (37 to 53 atoms): 590 to 1,785 s each on 32 vCPUs (AMD EPYC, Intel Xeon).", "def2-TZVPD single points in PySCF, in three functionals in SMD water, 2 runs (51 to 53 atoms): 892 to 1,065 s each on 16 vCPUs (AMD EPYC).", "single point by B3LYP-D4 in C-PCM water, in PySCF (1 atoms): 10 s on 4 vCPUs (AMD EPYC).", "def2-TZVPD single points in PySCF, in three functionals in SMD water, 3 runs (37 atoms): 510 to 528 s each on 8 vCPUs (AMD EPYC)."]}